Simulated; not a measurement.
{"title": "Electromigration barriers: the Ta vacancy on Ta2Si(101)", "crystal": {"formula": "Ta2Si", "structure": "CuAl2 type", "space group": "I4/mcm (140)", "r²SCAN conventional cell's edges in Å, and its angles": [6.166, 6.166, 5.051, 90.0, 90.0, 90.0]}, "face": "An ideal cut, bare and relaxed, with no search for a reconstruction or segregation. It has Si and Ta outermost. Of this plane's 3 ideal cuts it's the lowest in r²SCAN, at the exact composition. Those cuts are all between whole layers. A face with only part of its top layer wasn't among them, and can be lower.", "method": "Plane-wave PAW DFT, in a periodic slab of 60 atoms, 8.3 Å thick, with its lowest layers held, about 15 Å of vacuum and a dipole correction, at the perfect crystal's lattice at 0 K, with no spin–orbit coupling or zero-point energy. The learned potential PET-MAD proposed the starting structures, and gives none of the values. Structures and vibrations are r²SCAN's, without spin, with 0.25 eV of Gaussian smearing and k-points about 0.25 Å⁻¹ apart. Energies are single points on an interpolated mesh that is twice as fine, extrapolated from 0.15 eV of smearing to none, each with a search for lower electronic and magnetic states at 0.31 Å⁻¹. PBEsol and RPBE take those structures, scaled to their own volumes of the crystal. The smooth cutoff's middle is 360 eV in r²SCAN and 360 eV in the others.", "lab_check": "This method missed its lab check. The main method differed from 11 measured barriers of a metal's own adatom, on faces of Al, Cu, Ir, Rh and W, by 22% on average (9 too high), and gave no value for 1 more. Our limit for passing is 20%. Vacancies, formation energies and compounds' faces are unchecked.", "our_tests": "In r²SCAN, on pure metals, larger slabs moved 47 defects' easiest barriers on average by 5% of their mean size (0.29 eV at most, and 8 by over 10%), their formation energies by 10% (0.22 eV, and 22), and 39 activation energies by 4% (0.28 eV, and 7). Denser k-points moved barriers and activation energies by under 1% on average, and δD's prefactor by up to twofold. Compounds' faces weren't tested so. A search can miss a lower form or route. ", "about": "As this defect travels it carries 1 Ta atom the other way. A migration barrier is the highest saddle of the lowest route found on which the defect advances without end, over the lowest form that has the same atoms, which needn't lie on that route. How much it carries depends on its number too, so the activation energy adds its formation energy, with atoms taken from or given to the bulk. That is an effective energy at 300 °C, with the chemical potentials that the bulk's single defects set at the exact composition. δD is its number per area in equilibrium, with its vibrations' entropy, times its diffusion coefficient and an atom's volume, on a terrace with no steps or thermal expansion. Neither δD nor the activation energy is given where it forms for under 0.15 eV in this slab, since a face with so cheap a defect wouldn't stay as it was cut. Rates are from classical harmonic transition-state theory, with the forms in equilibrium with each other, and are poor for barriers under about 0.15 eV. All methods use r²SCAN's vibrations of all the free atoms, in which any mode under 0.6 THz counts as that, but for a saddle's unstable one. Diffusion is that of a walk on the listed hops. A hop with no prefactor of its own takes that of r²SCAN's limiting one, and a form with no vibrations of its own takes the entropy of r²SCAN's lowest. The walk's count of parallel paths can be threefold off. The temperatures stand for a working chip, an accelerated test and the hottest step in making its wiring, at zero pressure. The current's force isn't calculated here. Lengths are in Å, volumes in Å³, charges in e and moments in μB. Bader charges are rough, and are left out where the program found their basins unstable.", "search": {"about": "The potential tried hops of near atoms of either element into an empty site, and of two in a chain where one alone fell back. The defect had to stay within about 5 Å across, with at most three further misplaced atoms or empty sites, and no deeper than 1.6 Å. That width left out its displaced neighbours. A second search, from another seed, went on from the first. It sought no saddle over 7 eV. r²SCAN screened the likely hops by single points, and refined the lowest routes by climbing-image elastic bands.", "on the potential": {"forms": 16, "elastic bands": 103}, "in r²SCAN": {"single points": 34, "relaxations": 4, "elastic bands": 8}}, "effective formation energy of its lowest form, eV": {"r²SCAN": 0.1, "RPBE": 0.07}, "supercell": [[10.0775, 0.0, 0.0], [2.532, 9.7542, 0.0], [0.0, 0.0, 23.0]], "top layers of the clean face, in r²SCAN": {"Si": {"mean Bader charge": -1.14}, "Ta": {"mean Bader charge": 0.51}}, "forms, with energies over each method's lowest": [{"form": 1, "energy, eV": {"r²SCAN": 0.0, "PBEsol": 0.0, "RPBE": 0.0}, "in r²SCAN": {"parts": [{"part": "Ta vacancy", "site's depth under the top": 0.1, "neighbours": {"Si": "1 at 2.32, 1 at 2.53, 1 at 2.71", "Ta": "1 at 2.60, 1 at 3.09, 1 at 3.20, 1 at 3.24, 1 at 3.27"}, "neighbours in the perfect cell": {"Si": "1 at 2.52, 1 at 2.57, 1 at 2.67", "Ta": "1 at 2.69, 1 at 3.04, 1 at 3.11, 1 at 3.16, 1 at 3.22"}, "neighbours' mean Bader charges": {"Si": -1.05, "Ta": 0.61}}], "structure": {"elements, in order": "Si8Ta16Si12Ta23", "positions": [[0.6078, 0.4702, 6.8378], [1.8738, 1.4495, 8.7916], [1.8738, 5.3473, 6.8378], [3.1398, 6.3266, 8.7916], [5.6465, 0.4702, 6.8378], [6.9125, 1.4495, 8.7916], [6.9125, 5.3473, 6.8378], [8.1785, 6.3266, 8.7916], [1.8931, 2.7394, 6.5], [4.3931, 4.6733, 7.1756], [4.3931, 2.1234, 8.4538], [1.8545, 4.0574, 9.1294], [3.1591, 7.6165, 6.5], [5.6591, 9.5504, 7.1756], [5.6591, 7.0005, 8.4538], [3.1205, 8.9345, 9.1294], [6.9318, 2.7394, 6.5], [9.4318, 4.6733, 7.1756], [9.4318, 2.1234, 8.4538], [6.8932, 4.0574, 9.1294], [8.1978, 7.6165, 6.5], [10.6978, 9.5504, 7.1756], [10.6978, 7.0005, 8.4538], [8.1592, 8.9345, 9.1294], [3.1272, 2.4325, 10.7668], [4.3539, 3.4016, 12.8724], [5.635, 4.4239, 14.7279], [4.3868, 7.3, 10.7299], [5.6773, 8.2783, 12.6512], [6.8627, 9.2693, 14.8541], [8.1669, 2.4204, 10.7481], [9.4552, 3.4298, 12.6738], [10.6557, 4.2872, 14.7222], [9.4259, 7.3085, 10.7517], [10.7033, 8.298, 12.6568], [11.905, 9.2232, 14.823], [4.4453, 4.669, 10.4387], [0.6037, 1.7546, 11.0832], [1.9033, 4.062, 12.4569], [3.0853, 1.0884, 13.0441], [0.6304, 1.6485, 14.1134], [5.7036, 9.5713, 10.382], [1.8531, 6.5598, 11.0826], [3.1208, 8.9505, 12.358], [4.3721, 6.0407, 13.012], [1.8701, 6.6548, 14.1741], [4.3047, 8.5414, 14.7339], [9.4752, 4.6918, 10.4031], [5.6432, 1.771, 11.0896], [6.892, 4.0722, 12.333], [8.1582, 1.167, 13.1052], [5.711, 1.6587, 14.1735], [8.0758, 3.759, 14.7821], [10.7454, 9.5674, 10.3879], [6.9115, 6.6156, 11.0752], [8.1619, 8.9933, 12.3762], [9.3719, 6.0199, 13.0937], [6.9396, 6.6718, 14.2182], [9.3316, 8.554, 14.7482]]}}}, {"form": 2, "energy, eV": {"r²SCAN": 0.41, "PBEsol": 0.42, "RPBE": 0.36}, "in r²SCAN": {"parts": [{"part": "Si vacancy", "site's depth under the top": 0.0}, {"part": "Ta vacancy", "site's depth under the top": 0.1}, {"part": "Si adatom", "height over the top": 0.71, "straight beneath": "Ta, 2.6 down", "neighbours": {"Ta": "1 at 2.55, 2 at 2.59, 1 at 2.69, 1 at 2.87"}}], "the parts' distances from each other": [2.57, 2.33, 4.6]}}, {"form": 3, "energy, eV": {"r²SCAN": 0.88, "PBEsol": 0.92, "RPBE": 0.82}, "in r²SCAN": {"parts": [{"part": "Ta vacancy", "site's depth under the top": 0.6}, {"part": "Ta vacancy", "site's depth under the top": 0.1}, {"part": "Ta on Si's site", "site's depth under the top": 0.0}, {"part": "Si adatom", "height over the top": 0.7, "straight beneath": "Ta, 2.6 down", "neighbours": {"Ta": "1 at 2.58, 1 at 2.60, 1 at 2.61, 1 at 2.65, 1 at 2.73, 1 at 2.76"}}], "the parts' distances from each other, from an antisite's lattice site": [3.11, 2.69, 4.65, 2.57, 4.46, 2.18]}}, {"form": 4, "energy, eV": {"r²SCAN": 1.34, "PBEsol": 1.34, "RPBE": 1.23}, "in r²SCAN": {"parts": [{"part": "Ta vacancy", "site's depth under the top": 0.6}]}}], "hops, with energies likewise": [{"hop": 1, "from form": 1, "to form": 2, "moves": ["Si goes 2.44 Å, from Si's site to off the sites"], "saddle, eV": {"r²SCAN": 1.07, "PBEsol": 1.02, "RPBE": 0.97}}, {"hop": 2, "from form": 2, "to form": 3, "moves": ["Ta goes 2.55 Å, from Ta's site to Si's site"], "saddle, eV": {"r²SCAN": 1.67, "PBEsol": 1.67, "RPBE": 1.57}}, {"hop": 3, "from form": 4, "to form": 3, "moves": ["Ta goes 2.31 Å, from Ta's site to Si's site", "Si goes 2.15 Å, from Si's site to off the sites"], "saddle, eV": {"r²SCAN": 2.13, "PBEsol": 2.09, "RPBE": 1.98}}, {"hop": 4, "from form": 1, "to form": 4, "moves": ["Ta goes 3.61 Å, from Ta's site to Ta's site"], "saddle, eV": {"r²SCAN": 2.59, "PBEsol": 2.54, "RPBE": 2.4}, "r²SCAN Vineyard prefactor from form 1, THz": 8.0}, {"hop": 5, "from form": 1, "to form": 1, "moves": ["Ta goes 5.04 Å, from Ta's site to Ta's site"], "saddle, eV": {"r²SCAN": 3.11, "PBEsol": 3.04, "RPBE": 2.84}}, {"hop": 6, "from form": 1, "to form": 4, "moves": ["Ta goes 3.48 Å, from Ta's site to Ta's site"], "saddle, eV": {"r²SCAN": 3.37, "PBEsol": 3.38, "RPBE": 3.18}, "r²SCAN Vineyard prefactor from form 1, THz": 19.0}], "directions": {"along [-1-11]": {"the hops in one period of r²SCAN's route, each in some orientation and sense": [4, 3, 2, 1], "limiting hop": {"r²SCAN": 4, "PBEsol": 4, "RPBE": 4}, "migration barrier, eV": {"r²SCAN": 2.59, "PBEsol": 2.54, "RPBE": 2.4, "spread": "0.19 eV, or 8% of their mean size"}, "activation energy, with its formation, eV": {"PBEsol": 2.74}, "rates": {"r²SCAN unstable mode, i THz": 0.5, "r²SCAN Vineyard prefactor from form 1, in the fixed cell, THz": 8.0, "log10 of the passages over one such saddle each way, per second, over the number of defects in the lowest form": {"100 °C": {"r²SCAN": -22.1, "PBEsol": -21.3, "RPBE": -19.5, "spread": 2.6}, "300 °C": {"r²SCAN": -9.9, "PBEsol": -9.4, "RPBE": -8.2, "spread": 1.7}, "400 °C": {"r²SCAN": -6.5, "PBEsol": -6.1, "RPBE": -5.1, "spread": 1.4}}}, "log10 of the defect's own diffusion coefficient at 300 °C, in cm²/s": {"r²SCAN": -24.5, "PBEsol": -24.0, "RPBE": -22.8}, "log10 of δD, in cm³/s": {"100 °C": {"PBEsol": -47.8, "spread": 0.0}, "300 °C": {"PBEsol": -34.9, "spread": 0.0}, "400 °C": {"PBEsol": -31.3, "spread": 0.0}}, "limiting saddle, in r²SCAN": {"moving atoms": [{"element": "Ta", "off the straight line": 0.53, "neighbours": {"Ta": "1 at 2.54, 1 at 2.76", "Si": "1 at 2.59, 1 at 2.75, 1 at 3.03"}, "Bader charge": 0.44}], "structure": {"elements, in order": "Si8Ta16Si12Ta23", "positions": [[0.6078, 0.4702, 6.8378], [1.8738, 1.4495, 8.7916], [1.8738, 5.3473, 6.8378], [3.1398, 6.3266, 8.7916], [5.6465, 0.4702, 6.8378], [6.9125, 1.4495, 8.7916], [6.9125, 5.3473, 6.8378], [8.1785, 6.3266, 8.7916], [1.8931, 2.7394, 6.5], [4.3931, 4.6733, 7.1756], [4.3931, 2.1234, 8.4538], [1.8545, 4.0574, 9.1294], [3.1591, 7.6165, 6.5], [5.6591, 9.5504, 7.1756], [5.6591, 7.0005, 8.4538], [3.1205, 8.9345, 9.1294], [6.9318, 2.7394, 6.5], [9.4318, 4.6733, 7.1756], [9.4318, 2.1234, 8.4538], [6.8932, 4.0574, 9.1294], [8.1978, 7.6165, 6.5], [10.6978, 9.5504, 7.1756], [10.6978, 7.0005, 8.4538], [8.1592, 8.9345, 9.1294], [3.1131, 2.4427, 10.7633], [4.3133, 3.4143, 12.8714], [5.4371, 4.4244, 14.8667], [4.4083, 7.3177, 10.6841], [5.7368, 8.3004, 12.6581], [6.805, 9.2254, 14.7991], [8.1426, 2.4244, 10.7665], [9.396, 3.406, 12.7152], [10.5641, 4.2113, 14.8332], [9.4578, 7.2937, 10.7712], [10.7929, 8.2074, 12.7333], [11.9318, 9.1889, 14.7837], [4.4563, 4.6569, 10.4007], [0.577, 1.7497, 11.0846], [1.8437, 4.0404, 12.4832], [3.0724, 1.0987, 13.0349], [0.6096, 1.6406, 14.1207], [5.7133, 9.5851, 10.3806], [1.9031, 6.5496, 11.09], [3.1764, 8.9695, 12.3224], [4.4073, 6.0864, 12.8973], [2.8338, 5.2949, 14.7339], [4.2562, 8.2816, 14.7243], [9.4679, 4.6803, 10.4135], [5.6272, 1.7571, 11.0865], [6.827, 4.0711, 12.403], [8.1422, 1.1111, 13.1056], [5.6646, 1.642, 14.1632], [7.9871, 3.8361, 14.7946], [10.7264, 9.5679, 10.4018], [6.9392, 6.6019, 11.082], [8.2177, 9.0015, 12.3624], [9.4234, 6.0043, 13.128], [6.9936, 6.5807, 14.1542], [9.3101, 8.6147, 14.7722]]}}}, "across [-1-11]": {"the hops in one period of r²SCAN's route, each in some orientation and sense": [6, 4], "limiting hop": {"r²SCAN": 6, "PBEsol": 6, "RPBE": 6}, "migration barrier, eV": {"r²SCAN": 3.37, "PBEsol": 3.38, "RPBE": 3.18, "spread": "0.21 eV, or 6% of their mean size"}, "activation energy, with its formation, eV": {"PBEsol": 3.59}, "rates": {"r²SCAN unstable mode, i THz": 2.0, "r²SCAN Vineyard prefactor from form 1, in the fixed cell, THz": 19.0, "log10 of the passages over one such saddle each way, per second, over the number of defects in the lowest form": {"100 °C": {"r²SCAN": -32.3, "PBEsol": -32.4, "RPBE": -29.6, "spread": 2.8}, "300 °C": {"r²SCAN": -16.4, "PBEsol": -16.4, "RPBE": -14.6, "spread": 1.8}, "400 °C": {"r²SCAN": -12.0, "PBEsol": -12.0, "RPBE": -10.5, "spread": 1.5}}}, "log10 of the defect's own diffusion coefficient at 300 °C, in cm²/s": {"r²SCAN": -31.0, "PBEsol": -31.1, "RPBE": -29.3}, "log10 of δD, in cm³/s": {"100 °C": {"PBEsol": -58.9, "spread": 0.0}, "300 °C": {"PBEsol": -42.0, "spread": 0.0}, "400 °C": {"PBEsol": -37.3, "spread": 0.0}}, "limiting saddle, in r²SCAN": {"moving atoms": [{"element": "Ta", "off the straight line": 0.84, "neighbours": {"Si": "1 at 2.54, 1 at 2.63, 1 at 2.73", "Ta": "1 at 2.55"}, "Bader charge": 0.63, "moment": 0.73}], "structure": {"elements, in order": "Si8Ta16Si12Ta23", "positions": [[0.6078, 0.4702, 6.8378], [1.8738, 1.4495, 8.7916], [1.8738, 5.3473, 6.8378], [3.1398, 6.3266, 8.7916], [5.6465, 0.4702, 6.8378], [6.9125, 1.4495, 8.7916], [6.9125, 5.3473, 6.8378], [8.1785, 6.3266, 8.7916], [1.8931, 2.7394, 6.5], [4.3931, 4.6733, 7.1756], [4.3931, 2.1234, 8.4538], [1.8545, 4.0574, 9.1294], [3.1591, 7.6165, 6.5], [5.6591, 9.5504, 7.1756], [5.6591, 7.0005, 8.4538], [3.1205, 8.9345, 9.1294], [6.9318, 2.7394, 6.5], [9.4318, 4.6733, 7.1756], [9.4318, 2.1234, 8.4538], [6.8932, 4.0574, 9.1294], [8.1978, 7.6165, 6.5], [10.6978, 9.5504, 7.1756], [10.6978, 7.0005, 8.4538], [8.1592, 8.9345, 9.1294], [3.1492, 2.4456, 10.7285], [4.4457, 3.3583, 12.7735], [5.5805, 4.4228, 14.8334], [4.3795, 7.3079, 10.7511], [5.6685, 8.242, 12.6843], [6.9059, 9.2859, 14.8623], [8.1732, 2.4422, 10.7553], [9.4735, 3.4327, 12.7188], [10.7322, 4.3262, 14.7444], [9.4358, 7.32, 10.7494], [10.7074, 8.3368, 12.6542], [11.8595, 9.3516, 14.8411], [4.4429, 4.7006, 10.4263], [0.6144, 1.7782, 11.0794], [1.9233, 4.0601, 12.4366], [3.0859, 1.0578, 12.8952], [0.6928, 1.6869, 14.1371], [5.7005, 9.5474, 10.3561], [1.8633, 6.5735, 11.0924], [3.1178, 8.985, 12.3958], [4.3211, 6.0182, 13.036], [1.8585, 6.7527, 14.2472], [4.2752, 8.6164, 14.7691], [9.4941, 4.6967, 10.4108], [5.6691, 1.7346, 11.0598], [6.9371, 4.0892, 12.3568], [8.0543, 1.2365, 13.0997], [4.0854, 2.1447, 14.9712], [8.1222, 3.9592, 14.8101], [10.7527, 9.5941, 10.4108], [6.9134, 6.6149, 11.0965], [8.1749, 8.9781, 12.3829], [9.3981, 6.042, 13.0762], [6.9403, 6.656, 14.2474], [9.3845, 8.3318, 14.7756]]}}}}, "for reference, copper's vacancy on (111), calculated alike": {"migration barrier, eV": {"r²SCAN": 0.74, "PBEsol": 0.75, "RPBE": 0.63}, "activation energy, with its formation, eV": {"r²SCAN": 1.61, "PBEsol": 1.68, "RPBE": 1.35}}, "doubts": ["In r²SCAN the Ta vacancy on (101) forms for under 0.15 eV, so in equilibrium this face wouldn't stay as it was cut.", "Some of these results are doubtful; see the notes after them."], "notes_on_the_results": {"doubts": ["The search found other magnetic states, lower by up to 0.07 eV in r²SCAN and 0.03 eV in RPBE. Their energies are used, but their structures weren't relaxed again. r²SCAN tends to overstate metals' magnetism.", "In r²SCAN the Si adatom on (101) forms for under 0.15 eV, so in equilibrium this face wouldn't stay as it was cut."]}, "run_times": ["r²SCAN relaxation of the crystal, and its stresses in each functional, in the DFT code (6 atoms): 77 s on 16 vCPUs (AMD EPYC).", "r²SCAN relaxation of the clean face in the DFT code (15 atoms): 97 s on 16 vCPUs (Intel Xeon).", "r²SCAN relaxation, 3 runs (59 to 60 atoms): 10 to 21 s each on one H100.", "r²SCAN single point, with a search for lower electronic states, in the DFT code, 11 runs (59 to 60 atoms): 24 to 38 s each on one H100.", "PBEsol single point, with a search for lower electronic states, in the DFT code (60 atoms): 253 s on 16 vCPUs (Intel Xeon).", "RPBE single point, with a search for lower electronic states, in the DFT code (60 atoms): 549 s on 16 vCPUs (Intel Xeon).", "r²SCAN vibrations in the DFT code (60 atoms): 3,027 s on 16 vCPUs (AMD EPYC).", "search for forms and paths on a learned potential, 2 runs (59 atoms): 415 to 474 s each on 16 vCPUs (Intel Xeon).", "r²SCAN single points on proposed structures in the DFT code, 6 runs (59 atoms): 14 to 22 s each on one H100.", "r²SCAN relaxation, 2 runs (59 atoms): 47 to 104 s each on 16 vCPUs (AMD EPYC, Intel Xeon).", "r²SCAN climbing-image elastic band in the DFT code, 8 runs (59 atoms): 29 to 50 s each on one H100.", "PBEsol single point, with a search for lower electronic states, in the DFT code, 10 runs (59 atoms): 13 to 20 s each on one H100.", "RPBE single point, with a search for lower electronic states, in the DFT code, 10 runs (59 atoms): 15 to 25 s each on one H100.", "r²SCAN vibrations, for some of the atoms, in the DFT code, 9 runs (59 atoms): 68 to 85 s each on one H100."]}